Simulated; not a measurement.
{"step": "BH2OH* → BH2* + OH*", "face": "Mo(321)", "about": "Part of a network of reactions for the thermal atomic layer deposition of Mo on itself. The slab was cut from the crystal at rev-vdW-DF2's lattice (a = 3.149 Å), and is 8.2 Å thick, with its lowest 45% of atoms held. It has narrow (110) terraces, between close-packed steps. In rev-vdW-DF2's tests of this slab with Cl, CO and an adatom, a finer k-mesh than the energies' moved an energy of adsorption by up to 0.02 eV (0.9%), a wider cell (where the site was the same) by 0.010 eV (0.5%), and more held layers by 0.007 eV (0.4%), where the percentages are of those energies' mean size.", "method": "Plane-wave PAW DFT in our DFT code. rev-vdW-DF2 made the structures and vibrations, from starts that learned potentials proposed, and r²SCAN+rVV10, optB88-vdW and RPBE are single points on those structures. optB88-vdW is close kin to rev-vdW-DF2, so their agreement shows little, and RPBE has no dispersion, so it binds large fragments too weakly. A star marks what is adsorbed. Each fragment is alone in its cell on a clean face, where a film that grows is crowded and rough. Energies are electronic, with no zero-point energy unless they say so. The slab is Mo66, with its lowest 30 atoms held, in a cell of 1.11 nm² by 25 Å, with a dipole correction. Its k-mesh is 2×2 shifted for structures and 3×3 for energies, which are extrapolated from a Gaussian smearing of 0.2 eV. Each energy had a search for lower electronic states. rev-vdW-DF2's also tested for a magnet, and the other methods have spin only where it found one. Wavenumbers are with the slab held still, so by the reduced mass the stretch of a bond to one of its atoms is too low, by up to about half where that atom is much the lighter. Reactants and products are each at their lowest found, and apart, from runs that aren't among those timed here. Free molecules and solids were relaxed in rev-vdW-DF2 too, in cells and meshes of their own, and each method has one cutoff for them and the slab. Atoms count as bonded within 1.22 times the sum of their covalent radii plus 0.1 Å, and hollows of different stacking aren't told apart.", "search": "The learned potential PET-MAD began 18 scans and 40 guesses with the bonds half made, and refined the lowest, which it also tried at 24 other places. Another learned potential climbed from 32 copies of the lowest tops. DFT tried 3 of the lowest paths, and a lower one may exist. Moves between sites and conformers are taken to be faster than the step. One calculator jumped between all these structures, which is the likely cause of any warning on its trajectory's energy.", "known_errors": ["Against 15 barriers of small molecules on Ru, Rh, Ir and NiAl, derived from measurements (three are those of functionals that match molecular beams, one of them RPBE), the mean absolute error was 0.41 eV (46% of the mean size) in rev-vdW-DF2, 0.50 (55%) in r²SCAN+rVV10, 0.35 (39%) in optB88-vdW and 0.16 (18%) in RPBE. On average rev-vdW-DF2 put the 7 from the gas 0.56 eV (77%) too low, the 5 splittings on the surface 0.29 eV (31%) too low and the 3 recombinations 0.28 eV (22%) too high. In rev-vdW-DF2, 29 differences between them of over 0.2 eV (0.87 on average) were 58% off, and 86% had the right sign. So rev-vdW-DF2 missed our pass mark (0.2 eV and 25%, with differences under 50% off and 85% right in sign). RPBE met it. Trends between faces are barely tested. No measured case had a halogen, a precursor or a large ligand, or was on Mo or a silicide.", "A random 162 steps were searched again on PET-MAD alone, about three times as hard and from another seed. In rev-vdW-DF2 its top was over 0.1 eV lower (about 14% of a typical barrier) in 24, and that much higher in 11. Only 10 of the lower ones were converged saddles that lead to the products, and those were at most 0.5 eV lower.", "As a test of the program alone, VASP made r²SCAN+rVV10 single points on the same structures for 1099 steps of smaller fragments without spin. Its barriers differed from our DFT code's by a mean 0.004 eV (0.6% of their mean size), and by at most 0.03."], "outcome": "The top is a saddle that was converged on DFT's forces, with a negative curvature along its mode. DFT relaxations from its two sides gave the structures before and after it. Those could stop at 0.05 eV/Å, so either may be a shelf and no true minimum.", "top_above_the_reactants_eV": {"rev-vdW-DF2": 0.3, "r²SCAN+rVV10": 0.31, "optB88-vdW": 0.3, "RPBE": 0.29, "range": "0.02 eV, 7% of their mean size (0.01 eV without RPBE)"}, "top_above_the_free_molecule_eV": {"rev-vdW-DF2": -1.79, "r²SCAN+rVV10": -2.04, "optB88-vdW": -1.66, "RPBE": -0.98, "range": "1.06 eV, 66% of their mean size (0.38 eV without RPBE)", "signs": "agree"}, "reaction_energy_eV": {"rev-vdW-DF2": -1.02, "r²SCAN+rVV10": -1.18, "optB88-vdW": -0.99, "RPBE": -1.18, "range": "0.19 eV, 17% of their mean size (0.19 eV without RPBE)", "signs": "agree"}, "rates": {"about": "By transition-state theory, at kT/h over the highest in free energy of the top and the two sides, with no tunnelling, diffusion or count of equivalent paths. Where two fragments meet, a constant is per site, and is to be multiplied by both coverages. The adsorbate's atoms vibrate harmonically on a rigid slab, with imaginary modes and those under 50 cm⁻¹ raised to that, which understates the entropy of what is loosely bound.", "°C": [200, 300, 400], "forward": {"rev-vdW-DF2_zero_point_change_to_the_top_eV": -0.06, "rev-vdW-DF2_prefactor_over_the_top_at_300_°C_per_s": "7.2e+12", "log10_rate_constant_per_s": {"rev-vdW-DF2": [10.2, 10.7, 11.1], "r²SCAN+rVV10": [10.1, 10.6, 11.0], "optB88-vdW": [10.2, 10.7, 11.1], "RPBE": [10.3, 10.8, 11.2], "range": [0.2, 0.2, 0.2], "range_without_RPBE": [0.1, 0.1, 0.1]}}, "backward": {"rev-vdW-DF2_zero_point_change_to_the_top_eV": 0.0, "rev-vdW-DF2_prefactor_over_the_top_at_300_°C_per_s": "3.6e+12", "log10_rate_constant_per_s": {"rev-vdW-DF2": [-1.6, 0.9, 2.6], "r²SCAN+rVV10": [-3.4, -0.6, 1.4], "optB88-vdW": [-1.2, 1.2, 2.9], "RPBE": [-3.1, -0.3, 1.6], "range": [2.2, 1.8, 1.5], "range_without_RPBE": [2.2, 1.8, 1.5]}}, "from_the_gas": {"about": "Of an ideal gas that is trapped at every collision, and then either leaves or takes this step, on 15 sites a nm².", "collisions_per_site_and_s_at_10_Pa": [15000.0, 13000.0, 12000.0], "log10_chance_per_collision": {"rev-vdW-DF2": [0.0, 0.0, 0.0], "r²SCAN+rVV10": [0.0, 0.0, 0.0], "optB88-vdW": [0.0, 0.0, 0.0], "RPBE": [0.0, 0.0, 0.0], "range": [0.0, 0.0, 0.0], "range_without_RPBE": [0.0, 0.0, 0.0]}}}, "in_rev-vdW-DF2": {"apart": {"BH2OH*": "B to 3 Mo; H to 1 Mo (×2); O to 2 Mo", "BH2*": "B to 4 Mo; H to 1 Mo (×2)", "OH*": "O to 2 Mo"}, "along_the_path": {"before": {"eV_against_the_top_on_the_structures_mesh": -0.3, "parting_B1–O4_Å": 1.54, "bonded": "B to 3 Mo; H to 1 Mo (×2); O to 2 Mo"}, "top": {"eV_against_the_top_on_the_structures_mesh": 0.0, "parting_B1–O4_Å": 2.05, "bonded": "B to 3 Mo; H to 1 Mo (×2); O to 2 Mo"}, "after": {"eV_against_the_top_on_the_structures_mesh": -0.57, "parting_B1–O4_Å": 3.26, "bonded": "B to 3 Mo; H to 1 Mo (×2); O to 2 Mo"}}, "at_the_top": {"bonds_to_the_slab_Å": {"B1–Mo(s)": [2.28, 2.31, 2.35], "H2–Mo(s)": [2.0], "H3–Mo(s)": [2.03], "O4–Mo(s)": [2.2, 2.22]}, "own_bonds_Å": {"B1–H2": 1.27, "B1–H3": 1.27, "O4–H5": 0.98}, "bader_charge_e": -1.04, "bader_charges_e": {"B1": 0.69, "H2": -0.55, "H3": -0.54, "O4": -1.19, "H5": 0.55}, "work_function_eV": {"clean": 4.45, "with_it": 4.08}, "d_band_centre_of_the_bonded_atoms_when_clean_eV": -0.19, "largest_move_of_a_slab_atom_Å": 0.12, "wavenumbers_cm-1": "330i 213 236 350 381 409 542 611 658 791 921 1163 1974 2039 3561", "structure_Å": "B1 0.00 0.00 0.52; H2 1.08 -0.42 1.05; H3 -0.46 1.03 1.11; O4 -1.23 -1.38 1.40; H5 -1.27 -1.43 2.38; Mo(s) -1.01 -0.44 -1.55; Mo(s) 1.93 0.07 -0.68; Mo(s) -0.08 2.00 -0.64; Mo(s) -3.00 -1.19 0.07; Mo(s) -0.93 -3.08 0.02"}}, "notes": ["No barrier was sought between the gas and its adsorbed state."], "run_times": ["a search for a fragment's poses with the learned potential PET-MAD (71 atoms): 147 s on 16 vCPUs (AMD EPYC).", "a search for a step's saddles with the learned potential PET-MAD (71 atoms): 551 s on 16 vCPUs (Intel Xeon).", "rev-vdW-DF2 search for a saddle and its ends in our DFT code, with the learned potential PET-MAD choosing the steps (71 atoms): 849 s on 16 vCPUs (Intel Xeon).", "rev-vdW-DF2 relaxation of a slab in our DFT code (66 atoms): 29 s on 16 vCPUs (AMD EPYC).", "rev-vdW-DF2 single point on a slab in our DFT code, with a search for lower electronic states, 3 runs (66 to 71 atoms): 16 to 350 s each on 16 vCPUs (AMD EPYC).", "r²SCAN+rVV10 single point on a slab in our DFT code, with a search for lower electronic states, 2 runs (66 to 71 atoms): 117 to 144 s each on 16 vCPUs (AMD EPYC).", "optB88-vdW single point on a slab in our DFT code, with a search for lower electronic states, 2 runs (66 to 71 atoms): 36 to 51 s each on 16 vCPUs (AMD EPYC).", "RPBE single point on a slab in our DFT code, with a search for lower electronic states, 2 runs (66 to 71 atoms): 34 to 73 s each on 16 vCPUs (AMD EPYC, Intel Xeon).", "searches for saddles and their ends with a learned potential, and not DFT (71 atoms): 14 s on one shared H100.", "rev-vdW-DF2 force constants of an adsorbate by finite differences in our DFT code (71 atoms): 384 s on 16 vCPUs (AMD EPYC)."]}